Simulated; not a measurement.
{"material": "amorphous SiO₂/largely crystalline HfO₂ with an oxide layer of 50% In and 50% Th", "family": "dipole layers between amorphous silica and largely crystalline hafnia", "design": {"dopant": "Th", "codopant": "In", "share": 50}, "added_cations_1e14_per_cm2": {"In": 3.63, "Th": 3.63}, "method": "Learned potentials made this structure. NEP89 quenched the two films, and PET-MAD relaxed them, and then, with every mass set to 25 u, melted the middle of the stack at 5000 K, held it at 3200 K for 4.5 ps, cooled it to 1400 K in 9 ps and then to 100 K, and relaxed it. r²SCAN at 500 eV (PAW, Γ point, dipole correction) then relaxed it for up to 12 steps, towards 0.12 eV/Å. Atoms tagged 0 stayed where the potentials put them, and those tagged 2 moved as one body. The undoped stacks' and crystalline oxides' values were calculated beforehand in the DFT code, with the same PAW files. A threshold shift is the vacuum step of a blank, which is the same stack with a layer of HfO₂, less this stack's.", "check_against_measurements": "This method missed its check: for six elements, differences between mean shifts were 0.32 V off, where 0.25 was allowed and predicting no change gives 0.44. That supports a large change's direction, and not its size. The other quantities are unchecked. No measured shift was compared for In. No measured shift was compared for Th.", "limits": "There is no silicon channel, gate metal or fixed charge, and the layer was put at the interface by hand. The potentials have no explicit long-range electrostatics. PET-MAD's energies favour large dipoles more than r²SCAN's do, so it probably exaggerates differences between layers. The slab's free faces can set its gap. The melt's height is fixed by an assumed volume for each oxide, which the added thickness mostly repeats.", "note": "This is one small glass. Its step scatters from glass to glass by 0.6 to 1.2 V, depending on the layer, so only the mean of many is a prediction. A state's shares are as the DFT code divides it among the atoms, and another division would give other shares.", "zero_of_the_shifts": "The blank only adds HfO₂ to HfO₂, which should shift nothing, yet its vacuum step lies 0.26 ± 0.05 V from that of the stack with no layer, for an unknown cause. So the zero of these shifts is unsure by about that much, and those from the blank were mostly more negative than the measured ones. This layer's mean shift is negative from the blank and positive from the stack with no layer, so the calculation doesn't show which way it moves a threshold.", "threshold_shift_of_all_cells_V": {"mean": -0.2, "standard_error": 0.065, "cells": 126, "mean_from_the_stack_with_no_layer": 0.063}, "r2SCAN": {"vacuum_step_hafnia_less_silica_eV": -1.225, "slab_gap_eV": 2.622, "highest_filled_state_shares": {"O": 0.96, "Si": 0.0, "Hf": 0.04, "Th": 0.0, "In": 0.0}, "lowest_empty_state_shares": {"O": 0.56, "Si": 0.04, "Hf": 0.04, "Th": 0.02, "In": 0.34}, "threshold_shift_V": -0.719, "largest_force_left_eV_per_angstrom": 0.222, "dopants": {"In": {"effective_coordination_number": 4.52, "oxygen_bond_angstrom": 2.112, "share_of_its_oxygens_on_Si": 0.73, "share_of_its_oxygens_on_Hf": 0.33}, "Th": {"effective_coordination_number": 6.34, "oxygen_bond_angstrom": 2.361, "share_of_its_oxygens_on_Si": 0.46, "share_of_its_oxygens_on_Hf": 0.77}}, "Si_O_Si_bridges": 36, "oxygens_on_one_Si": 24, "O_O_bonds": 0}, "structure_from_the_learned_potentials": {"cell_angstrom": [10.5, 10.5, 30.0], "elements": "O O O O O Si Si O Si Si Si Si O O O O O O Si O O O Si O Si Si O Si Si O O O O O O Si O O O O Si O O O O Si Si Si O O O Si Si Si O O O O O O O Si O O O Si O O Si Si O O Hf Hf O Hf Hf O Hf O O O O O Hf O O O O Hf O O Hf Hf Hf Hf Hf O Hf O O Hf Hf O O O O O O O O Hf O O Hf O Hf O O O O O Hf O O Hf O O O O O Hf O O O O Hf O Hf O O O Hf O O Th O O In O O Th In O In O O O Th O O O O O Th In", "tags": "1110001010101101001111000100110001011100111010110101001111011100011100002121211222111211111221211111222121112222222222212111111221222111211212221111111111111111111111", "positions_angstrom": [[8.362, 1.064, 10.418], [1.096, 4.742, 11.391], [8.784, 4.158, 13.854], [3.056, 2.138, 5.568], [9.836, 2.84, 7.861], [6.588, 8.017, 8.818], [7.977, 7.431, 13.967], [6.633, 6.939, 7.614], [2.689, 8.229, 9.543], [5.746, 5.693, 7.126], [7.432, 3.264, 13.981], [9.728, 3.36, 6.307], [9.408, 9.225, 10.685], [0.67, 8.305, 12.38], [7.892, 8.933, 8.663], [2.058, 2.19, 14.023], [4.562, 0.267, 6.736], [6.863, 2.815, 7.801], [1.857, 6.263, 15.287], [9.887, 2.138, 12.384], [6.888, 2.704, 12.542], [6.368, 7.268, 10.288], [1.737, 2.535, 6.402], [1.404, 1.349, 7.478], [3.181, 6.99, 6.981], [10.448, 5.121, 10.3], [0.522, 5.616, 8.81], [4.098, 9.515, 7.602], [10.466, 8.021, 10.918], [3.251, 0.074, 12.993], [2.936, 9.624, 8.754], [5.341, 8.984, 8.491], [10.031, 4.957, 6.432], [1.1, 8.139, 9.783], [1.696, 6.51, 6.58], [9.518, 2.221, 10.828], [3.457, 8.172, 10.938], [8.165, 9.064, 14.119], [3.284, 7.019, 8.616], [5.412, 4.876, 8.487], [3.56, 1.573, 13.5], [0.379, 1.758, 9.996], [0.627, 9.314, 18.6], [1.871, 3.975, 7.171], [4.411, 1.33, 14.877], [6.883, 3.196, 6.206], [1.171, 1.455, 15.295], [5.894, 3.797, 19.901], [3.531, 8.483, 6.48], [8.848, 9.677, 17.122], [0.426, 2.668, 5.446], [6.189, 6.483, 11.705], [5.512, 3.273, 8.601], [0.095, 1.511, 8.434], [9.777, 6.548, 10.809], [7.198, 9.96, 19.044], [9.355, 3.85, 10.384], [7.849, 7.094, 18.93], [6.562, 4.777, 6.077], [4.269, 2.673, 12.499], [0.218, 0.292, 14.748], [8.696, 10.142, 9.546], [9.449, 0.382, 8.336], [4.343, 6.039, 6.401], [8.344, 2.953, 5.599], [5.607, 3.272, 11.693], [5.522, 2.778, 10.153], [5.831, 4.892, 11.573], [0.892, 5.282, 7.272], [4.426, 1.811, 6.359], [4.299, 2.592, 7.782], [5.72, 2.302, 5.511], [7.419, 1.859, 24.124], [0.119, 2.856, 20.378], [2.166, 0.715, 24.543], [3.632, 6.552, 20.828], [3.919, 1.866, 24.123], [4.363, 8.62, 14.948], [1.96, 0.333, 18.852], [2.164, 5.969, 24.551], [0.416, 3.119, 22.545], [9.166, 8.408, 24.492], [5.491, 10.362, 20.899], [9.386, 6.923, 14.595], [5.222, 9.525, 18.943], [5.671, 0.715, 24.546], [10.301, 6.97, 18.805], [5.175, 7.754, 19.971], [4.062, 0.802, 18.876], [7.47, 0.754, 20.546], [2.15, 7.694, 20.326], [0.414, 5.644, 22.736], [3.914, 7.119, 24.121], [5.268, 5.994, 14.902], [9.167, 9.776, 23.014], [3.938, 1.438, 20.834], [9.095, 8.79, 18.999], [7.05, 4.655, 19.142], [1.748, 7.618, 18.463], [0.295, 4.119, 18.853], [9.164, 5.967, 24.554], [0.416, 1.862, 24.124], [5.668, 9.78, 23.018], [3.178, 9.141, 17.848], [5.666, 5.971, 24.55], [6.136, 4.247, 14.47], [5.835, 8.119, 17.484], [7.032, 2.094, 17.956], [7.419, 0.394, 22.726], [5.666, 3.157, 24.498], [9.167, 3.154, 24.506], [2.166, 9.782, 23.015], [2.163, 8.41, 24.487], [0.416, 8.37, 22.534], [7.417, 7.116, 24.123], [0.416, 0.397, 22.728], [9.166, 4.526, 23.031], [7.426, 3.116, 22.545], [5.663, 8.411, 24.493], [8.78, 4.421, 17.237], [3.917, 8.371, 22.535], [2.248, 2.351, 20.022], [9.062, 5.34, 19.087], [0.348, 1.475, 18.646], [2.407, 4.908, 20.862], [3.857, 10.11, 16.06], [4.743, 3.556, 18.787], [7.421, 8.366, 22.536], [3.915, 5.643, 22.738], [3.356, 3.347, 16.578], [3.92, 0.397, 22.73], [5.666, 4.531, 23.028], [2.168, 3.156, 24.498], [3.3, 6.036, 14.601], [9.365, 4.483, 20.874], [9.012, 9.846, 20.775], [0.415, 7.118, 24.12], [6.871, 7.182, 15.137], [5.88, 6.443, 18.528], [9.165, 0.71, 24.544], [8.831, 2.044, 19.94], [7.418, 5.643, 22.737], [2.164, 4.529, 23.027], [3.918, 3.119, 22.541], [2.453, 10.438, 20.781], [3.145, 8.303, 13.029], [7.542, 2.243, 15.244], [5.104, 6.967, 12.831], [0.54, 3.674, 13.039], [1.711, 6.117, 16.899], [1.539, 7.836, 14.929], [5.467, 2.791, 16.588], [10.336, 8.911, 14.229], [3.654, 6.2, 18.765], [7.088, 9.171, 16.135], [5.948, 2.325, 20.596], [7.583, 6.762, 12.562], [5.603, 0.05, 16.837], [2.567, 4.186, 18.385], [2.139, 0.745, 16.434], [5.351, 4.952, 20.907], [0.209, 2.634, 15.852], [0.918, 5.104, 14.601], [5.441, 5.425, 16.781], [9.02, 1.824, 17.278], [9.581, 5.027, 15.54]]}, "structure_after_r2SCAN": {"cell_angstrom": [10.5, 10.5, 30.0], "elements": "O O O O O Si Si O Si Si Si Si O O O O O O Si O O O Si O Si Si O Si Si O O O O O O Si O O O O Si O O O O Si Si Si O O O Si Si Si O O O O O O O Si O O O Si O O Si Si O O Hf Hf O Hf Hf O Hf O O O O O Hf O O O O Hf O O Hf Hf Hf Hf Hf O Hf O O Hf Hf O O O O O O O O Hf O O Hf O Hf O O O O O Hf O O Hf O O O O O Hf O O O O Hf O Hf O O O Hf O O Th O O In O O Th In O In O O O Th O O O O O Th In", "tags": "1110001010101101001111000100110001011100111010110101001111011100011100002121211222111211111221211111222121112222222222212111111221222111211212221111111111111111111111", "positions_angstrom": [[8.307, 1.092, 10.383], [1.0, 4.804, 11.389], [8.668, 4.447, 13.793], [3.056, 2.138, 5.568], [9.836, 2.84, 7.861], [6.588, 8.017, 8.818], [7.886, 7.752, 13.885], [6.633, 6.939, 7.614], [2.646, 8.226, 9.51], [5.746, 5.693, 7.126], [7.278, 3.62, 14.018], [9.728, 3.36, 6.307], [9.396, 9.277, 10.679], [0.684, 8.369, 12.273], [7.892, 8.933, 8.663], [1.994, 2.49, 13.845], [4.562, 0.267, 6.736], [6.863, 2.815, 7.801], [1.765, 6.609, 15.176], [9.747, 2.265, 12.36], [6.772, 2.909, 12.634], [6.337, 7.338, 10.28], [1.737, 2.535, 6.402], [1.404, 1.349, 7.478], [3.181, 6.99, 6.981], [10.384, 5.156, 10.272], [0.522, 5.616, 8.81], [4.098, 9.515, 7.602], [10.439, 8.047, 10.846], [3.264, 0.271, 13.398], [2.936, 9.624, 8.754], [5.341, 8.984, 8.491], [10.031, 4.957, 6.432], [1.052, 8.143, 9.685], [1.696, 6.51, 6.58], [9.451, 2.272, 10.794], [3.404, 8.213, 10.903], [8.051, 9.386, 13.955], [3.284, 7.019, 8.616], [5.412, 4.876, 8.487], [3.52, 1.91, 13.491], [0.333, 1.778, 10.002], [0.589, 9.905, 18.357], [1.871, 3.975, 7.171], [4.425, 1.859, 14.835], [6.883, 3.196, 6.206], [1.086, 1.734, 15.07], [5.902, 4.364, 19.824], [3.531, 8.483, 6.48], [8.803, 10.219, 16.954], [0.426, 2.668, 5.446], [6.153, 6.608, 11.709], [5.512, 3.273, 8.601], [0.095, 1.511, 8.434], [9.71, 6.598, 10.741], [7.14, 10.268, 18.869], [9.287, 3.892, 10.315], [7.814, 7.569, 18.799], [6.562, 4.777, 6.077], [4.175, 2.842, 12.34], [0.215, 0.536, 14.503], [8.665, 10.167, 9.535], [9.449, 0.382, 8.336], [4.343, 6.039, 6.401], [8.344, 2.953, 5.599], [5.57, 3.427, 11.663], [5.572, 2.836, 10.158], [5.782, 5.036, 11.53], [0.892, 5.282, 7.272], [4.426, 1.811, 6.359], [4.299, 2.592, 7.782], [5.72, 2.302, 5.511], [7.401, 2.619, 23.872], [0.113, 3.47, 20.213], [2.148, 1.475, 24.291], [3.54, 7.323, 20.625], [3.901, 2.626, 23.871], [4.404, 8.769, 14.905], [1.936, 0.903, 18.564], [2.145, 6.729, 24.299], [0.398, 3.879, 22.293], [9.148, 9.169, 24.241], [5.431, 11.013, 20.591], [9.335, 7.307, 14.48], [5.156, 10.054, 18.701], [5.653, 1.475, 24.295], [10.252, 7.532, 18.554], [5.135, 8.365, 19.825], [4.038, 1.424, 18.545], [7.39, 1.354, 20.134], [2.03, 8.379, 20.101], [0.396, 6.404, 22.484], [3.896, 7.879, 23.869], [5.175, 6.396, 14.985], [9.149, 10.537, 22.762], [3.936, 2.135, 20.521], [9.05, 9.315, 18.838], [7.03, 5.07, 18.917], [1.686, 8.2, 18.232], [0.292, 4.723, 18.681], [9.146, 6.727, 24.302], [0.398, 2.622, 23.872], [5.65, 10.54, 22.766], [3.153, 9.665, 17.586], [5.648, 6.731, 24.298], [6.044, 4.649, 14.475], [5.805, 8.536, 17.341], [6.952, 2.235, 18.144], [7.401, 1.154, 22.474], [5.648, 3.917, 24.246], [9.149, 3.914, 24.254], [2.148, 10.543, 22.763], [2.145, 9.17, 24.235], [0.397, 9.13, 22.282], [7.399, 7.876, 23.871], [0.397, 1.157, 22.476], [9.148, 5.286, 22.78], [7.408, 3.877, 22.293], [5.644, 9.171, 24.241], [8.744, 4.769, 17.092], [3.899, 9.131, 22.283], [2.176, 2.994, 19.874], [9.039, 5.87, 18.868], [0.393, 2.105, 18.341], [2.375, 5.614, 20.647], [3.802, 10.458, 15.718], [4.632, 3.97, 18.88], [7.403, 9.126, 22.285], [3.897, 6.403, 22.486], [3.287, 3.73, 16.581], [3.902, 1.157, 22.479], [5.648, 5.291, 22.776], [2.15, 3.916, 24.246], [3.212, 6.349, 14.507], [9.339, 5.138, 20.66], [8.999, 10.51, 20.491], [0.396, 7.878, 23.868], [6.869, 7.473, 15.112], [5.849, 6.95, 18.488], [9.147, 1.47, 24.292], [8.9, 2.617, 19.764], [7.4, 6.403, 22.485], [2.145, 5.29, 22.775], [3.9, 3.879, 22.289], [2.486, 11.075, 20.495], [3.143, 8.452, 12.985], [7.417, 2.646, 15.322], [5.072, 7.143, 12.803], [0.311, 3.854, 13.063], [1.62, 6.549, 16.78], [1.496, 8.193, 14.811], [5.317, 3.074, 16.706], [10.273, 9.196, 13.99], [3.563, 6.879, 18.594], [7.071, 9.571, 16.016], [5.964, 2.94, 20.594], [7.542, 6.968, 12.529], [5.511, 0.423, 16.607], [2.538, 4.821, 18.311], [2.088, 1.115, 16.205], [5.39, 5.686, 20.628], [0.073, 2.928, 15.487], [0.826, 5.466, 14.487], [5.298, 5.799, 16.834], [8.987, 2.301, 17.162], [9.488, 5.445, 15.402]]}, "run_times": ["melt and quench of 2 cells with the learned potential PET-MAD, 64 runs (166 atoms): 2,127 to 7,478 s each on 4 vCPUs (AMD EPYC, Intel Xeon).", "r²SCAN relaxation, 128 runs (166 atoms): 109 to 1,569 s each on 16 vCPUs (AMD EPYC, Intel Xeon).", "HSE06 single point, 4 runs (166 atoms): 486 to 1,029 s each on 16 vCPUs (AMD EPYC, Intel Xeon)."]}